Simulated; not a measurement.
{"formula": "Li7Ni5O12", "space_group": "C2", "property": "band gap", "method": {"name": "HSE06, without phonons or spin–orbit coupling", "program": "dft", "known_error": "In our tests on 44 magnetic insulators of 3d metals, HSE06 missed the measured gap, mostly an edge of absorption, by 0.7 eV on average, and was usually too wide."}, "notes": ["Whether the gap is direct is judged in the zone of the magnetic cell, which is twice as large as the crystal's primitive cell and folds its bands.", "The remaining notes are on the crystal's structure and ground state.", "r²SCAN+U can choose the wrong magnetic order, or give one to a crystal that really has none."], "structure": {"cell": {"a": 4.886, "b": 8.528, "c": 9.516, "beta": 100}, "sites": [["Li", "2a", 0, 0, 0], ["Li", "4c", 0.2439, 0.0046, 0.7534], ["Li", "4c", 0.244, 0.8334, 0.2464], ["Li", "4c", 0.2451, 0.1633, 0.247], ["Ni", "2a", 0, 0.3335, 0], ["Ni", "2a", 0, 0.6667, 0], ["Ni", "2b", 0, 0.1636, 0.5], ["Ni", "2b", 0, 0.4995, 0.5], ["Ni", "2b", 0, 0.829, 0.5], ["O", "4c", 0.1034, 0.4998, 0.8892], ["O", "4c", 0.1128, 0.0068, 0.3841], ["O", "4c", 0.142, 0.3196, 0.3912], ["O", "4c", 0.1415, 0.1802, 0.8907], ["O", "4c", 0.1416, 0.8202, 0.8897], ["O", "4c", 0.1497, 0.6686, 0.3837]], "relaxed_in": "r²SCAN+U (U = 2.4 eV on Ni)", "starting_structure": "a calculated one from the Alexandria database"}, "values": {"band_gap_eV": 1.96, "gap_type": "direct", "least_direct_gap_eV": 1.96, "sizes_of_the_largest_moments_within_atomic_spheres_μB": {"Ni": 1.69, "O": 0.11}}, "ground_state": {"method": "r²SCAN+U", "program": "dft", "energy_above_hull_meV_per_atom": 7, "band_gap_eV": 0.67, "magnetic_order": "antiferromagnetic"}, "run_times": {"this_property": ["HSE06 single point with band energies (48 atoms, 20 k-points, bands at 11 k-points, spin-polarised): 4.0 min on 32 vCPUs (Intel Xeon)."]}}